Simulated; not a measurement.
{"formula": "SrMnIrSi2", "space_group": "I-4m2", "property": "band gap", "method": {"name": "HSE06, without phonons or spin–orbit coupling", "program": "dft", "known_error": "In our tests HSE06 closed several narrow gaps, of up to 0.3 eV, and an optical one of 0.75 eV. A zero can also be false where the real crystal has a lower symmetry."}, "notes": ["The remaining notes are on the crystal's structure and ground state.", "r²SCAN can give a metal moments that are too large, or that the real one lacks, and can choose the wrong order."], "caution": "The crystal's structure or ground state is in some doubt; see the notes after the results.", "structure": {"cell": {"a": 4.08, "c": 10.678}, "sites": [["Sr", "2a", 0, 0, 0], ["Mn", "2c", 0, 0.5, 0.25], ["Ir", "2d", 0, 0.5, 0.75], ["Si", "4e", 0, 0, 0.3727]], "relaxed_in": "r²SCAN", "starting_structure": "a calculated one from the Alexandria database"}, "values": {"band_gap_eV": 0.0}, "ground_state": {"method": "r²SCAN", "program": "dft", "energy_above_hull_meV_per_atom": 24, "band_gap_eV": 0.0, "band_gap_with_spin_orbit_eV": 0.0, "magnetic_order": "ferromagnetic", "kind_of_order_is_decided_in_this_method": false}, "notes_on_the_results": {"notes": ["Neither spin has a gap at the Fermi level in HSE06.", "The remaining notes are on the crystal's structure and ground state.", "The magnetic order is undecided, since the lowest states are too close to rank with confidence."]}, "run_times": {"this_property": ["HSE06 single point with band energies (5 atoms, 243 k-points, bands at 11 k-points, spin-polarised): 40 s on 16 vCPUs (AMD EPYC).", "HSE06 single point (5 atoms, 243 k-points, spin-polarised): 23 s on 16 vCPUs (AMD EPYC).", "Together these used 17 vCPU-minutes."]}}